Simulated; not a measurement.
{"material": "amorphous Zr₅₀Si₃₁Ti₁₉", "nominal_atomic_percent": {"Si": 31.0, "Ti": 19.0, "Zr": 50.0}, "how_its_cells_were_made": "The learned potential PET-MAD-S 1.6 cooled 6 melts of about 100 atoms (starting temperature 2400 to 2700 K) at 26 to 29 K/ps, with its pressure corrected to DFT's, to 45% of their starting temperature, and then to 300 K in a few ps. VASP, in r²SCAN at one k-point, without spin, then relaxed each glass's atoms and volume at 0 K. So fast a quench leaves more disorder than a real glass has, and the composition may really crystallise or unmix.", "cell": "Number 5 of 6. One cell's values scatter about the glass's.", "atoms_in_the_cell": {"Si": 31, "Ti": 19, "Zr": 50}, "structure": {"method": "A learned potential's quench, relaxed in r²SCAN by VASP.", "cubic_cell_side_angstrom": 12.424, "positions_angstrom": {"Si": [[1.86, 3.99, 10.41], [0.49, 10.96, 8.29], [8.11, 9.39, 11.24], [3.95, 5.53, 6.82], [10.34, 8.65, 3.95], [0.89, 0.79, 3.63], [4.05, 1.38, 11.18], [8.28, 6.52, 1.32], [5.72, 4.73, 11.01], [9.53, 1.09, 4.01], [6.25, 8.03, 4.95], [3.74, 1.15, 7.2], [0.99, 6.0, 2.63], [0.51, 7.5, 10.32], [3.74, 8.21, 8.12], [4.33, 3.1, 2.62], [8.29, 10.68, 7.01], [3.66, 11.49, 2.26], [10.65, 1.96, 7.47], [11.52, 9.28, 1.01], [6.37, 2.0, 8.14], [7.69, 2.46, 1.0], [6.1, 12.07, 3.31], [11.85, 4.14, 2.66], [7.28, 4.4, 4.5], [9.65, 5.63, 9.56], [0.03, 5.0, 6.74], [0.56, 0.02, 11.91], [4.1, 8.51, 0.08], [10.92, 3.86, 0.42], [7.32, 10.52, 9.27]], "Ti": [[3.49, 8.09, 5.56], [1.11, 4.41, 0.59], [5.29, 9.26, 10.22], [9.37, 8.29, 6.37], [0.01, 2.47, 11.3], [0.07, 10.07, 10.87], [3.28, 8.93, 2.5], [7.39, 4.33, 8.9], [7.22, 11.8, 11.51], [5.86, 10.3, 1.14], [5.3, 6.5, 9.07], [6.76, 2.08, 3.56], [1.83, 6.13, 5.16], [11.92, 5.18, 10.77], [3.72, 3.54, 12.35], [9.92, 3.1, 9.64], [0.22, 3.24, 8.6], [0.96, 11.03, 1.59], [9.59, 1.69, 11.81]], "Zr": [[1.28, 7.84, 0.39], [3.32, 6.18, 11.11], [8.32, 2.46, 6.15], [4.2, 3.47, 9.03], [3.34, 11.21, 12.02], [5.31, 1.0, 1.12], [9.26, 3.75, 2.78], [3.69, 0.91, 4.34], [5.98, 7.84, 2.34], [1.83, 10.78, 4.48], [8.4, 6.75, 3.97], [6.7, 2.24, 10.93], [8.49, 0.52, 8.86], [8.36, 0.01, 1.78], [7.96, 10.2, 4.29], [9.66, 4.92, 6.85], [8.57, 4.67, 11.79], [7.96, 7.65, 9.0], [6.28, 4.63, 1.49], [6.53, 7.22, 11.8], [2.01, 0.8, 9.51], [1.88, 6.09, 8.39], [6.66, 6.0, 6.67], [10.28, 7.77, 11.36], [6.01, 9.31, 7.24], [2.36, 9.34, 9.92], [11.11, 11.23, 3.38], [10.46, 11.92, 6.35], [4.76, 5.6, 4.18], [0.59, 8.53, 3.3], [1.84, 3.47, 3.51], [2.29, 1.36, 1.16], [10.32, 11.35, 12.16], [10.95, 6.5, 1.53], [2.22, 3.4, 6.55], [5.23, 3.15, 5.91], [6.26, 0.06, 6.13], [5.13, 12.21, 9.33], [10.1, 10.05, 9.02], [0.92, 0.62, 6.45], [3.48, 6.0, 1.68], [4.77, 10.2, 4.5], [11.57, 2.75, 5.04], [12.41, 9.17, 6.19], [11.34, 7.17, 8.19], [8.8, 9.21, 1.53], [11.57, 1.5, 1.69], [11.38, 6.12, 4.58], [3.2, 10.86, 7.19], [11.42, 0.43, 9.56]]}}, "density": {"method": "The volume that VASP's r²SCAN gave after the learned potential's quench.", "known_error": "Against 31 measured amorphous metals it was 3% high on average, and its root-mean-square error in a change was 9%.", "g_per_cm3": 5.49}, "resistivity": {"method": "Calculated by the Kubo–Greenwood formula, in r²SCAN without spin, by our plane-wave PAW DFT code, at 500 eV on a shifted 3×3×3 mesh. The formula's delta function is broadened to a half-width of 0.1 eV at 1/e of its height. The conductivity is averaged over the axes. The structure is VASP's relaxed one, with no thermal motion, so the temperature enters only by the Fermi function. Spin–orbit coupling, localisation beyond the cell, and a real sample's impurities, voids and surfaces are left out.", "known_error": "It narrowly missed our bar on 93 measured amorphous metals with under 40% of Mn, Fe and Co. It was about 10% low on average, and the root-mean-square error of the logarithm was 26% (32% among films), against 53% for one constant. By a split made afterwards, the 71 that are based on transition metals give 21% against 28%, with 83% of clearly different pairs in the right order, where our bar is 85%. All ten that measure over 300 µΩ cm came out at 0.4 to 0.7 of that. Only one of the 93 held nitrogen, and none was a boride or phosphide of an early transition metal.", "at_300_k_microohm_cm": 212.0, "at_other_broadenings_microohm_cm": {"0.05 eV": 215.0, "0.2 eV": 209.0, "0.4 eV": 197.0}, "notes_on_the_results": {"cautions": ["The ten checked alloys that were calculated at over 200 µΩ cm came out at 0.5 to 1.4 of their measured values, and mostly too low."]}}, "density_of_states": {"method": "Our sums over the same levels, in r²SCAN without spin, by our plane-wave PAW DFT code, each broadened by exp(−x²/s²) with s = 0.15 eV, and counting both spins.", "known_error": "It wasn't checked against measurements. A measured Sommerfeld coefficient is larger than the bare one, by the electrons' coupling to vibrations and spins.", "at_the_fermi_level_per_ev_and_atom": 0.78}, "run_times": ["r²SCAN ground state and Kubo–Greenwood sums in our DFT code (100 atoms): 244 s on 16 vCPUs (AMD EPYC)."]}